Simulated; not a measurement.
{"formula": "Sc3Sb2Te", "space_group": "Immm", "property": "orbital make-up of the electronic states", "method": {"name": "r²SCAN+rVV10, with Löwdin's projections of the states", "program": "our DFT code", "known_error": "In our tests on 61 crystals, our DFT code and VASP agreed within 0.05 eV on a centre and 1 point on a share nine times in ten, but another choice of orbitals often changes a share by 10 to 60% of itself, and typically moves a centre by 0.1 eV, or by 0.3 for an early metal's d and 0.7 for a metal's p."}, "notes": ["Our DFT code projects the states on free atoms' orbitals, made orthogonal by Löwdin's method, and our own script averages over energy, so counts and shares are approximate.", "A shell's centre is the mean energy of the middle 80% of its filled states, over all its element's atoms, and its marks are the means around their 10% and 90% points. Its count includes its share of the bonds, so a formally empty shell has one too.", "Energies are from the Fermi level, and states are counted down to −17 eV. A shell may have gaps between its marks, so its centre is a mean and needn't be a level. Weight in a distant band can pull a mark far out, and the centre too.", "Densities of states are of both spins, and are converged to about 5%, except beside narrow peaks and in dips. Those at the Fermi level are averaged over about 0.1 eV, so beside a steep edge they take in its tail.", "The rest of the states lies in shells that aren't named, such as most elements' outer s, or in no orbital, as between the atoms. Most metals' empty p shells aren't projected on, so their neighbours' counts and shares take in part of that weight.", "The d shell of Sc is wide enough to take in part of the neighbours' states, so its weight in the filled states and at the Fermi level can be too high.", "These states are calculated without spin–orbit coupling, which would split Sb 5p and Te 5p."], "caution": "The crystal's structure or ground state is in some doubt; see the notes after the results.", "values": {"filled_shells": {"Sc 3d": {"electrons_per_atom": 1.9, "centre_eV": -2.79, "lower_mark_eV": -6.9, "upper_mark_eV": -0.5}, "Sb 5s": {"electrons_per_atom": 1.6, "centre_eV": -9.96, "lower_mark_eV": -10.5, "upper_mark_eV": -8.7}, "Sb 5p": {"electrons_per_atom": 4.0, "centre_eV": -3.05, "lower_mark_eV": -5.0, "upper_mark_eV": -1.9}, "Te 5s": {"electrons_per_atom": 1.7, "centre_eV": -12.68, "lower_mark_eV": -12.9, "upper_mark_eV": -11.5}, "Te 5p": {"electrons_per_atom": 4.7, "centre_eV": -4.3, "lower_mark_eV": -5.4, "upper_mark_eV": -2.7}}, "states_at_the_fermi_level_per_eV_per_atom": 0.37, "mean_states_per_eV_per_atom_in_ranges_from_the_fermi_level": {"−1.5 to 0 eV": 0.16, "−0.3 to 0 eV": 0.28, "0 to 0.3 eV": 0.48, "0 to 1.5 eV": 1.3}, "shares_at_the_fermi_level_percent": {"Sc 3d": 84, "Sb 5p": 6, "Te 5p": 3, "the rest": 6}, "states_at_the_fermi_level_per_eV_per_atom_of_its_element": {"Sc 3d": 0.63, "Sb 5s": 0.003, "Sb 5p": 0.07, "Te 5s": 0.003, "Te 5p": 0.057}}, "structure": {"cell": {"a": 4.144, "b": 5.854, "c": 12.445}, "sites": [["Sc", "2a", 0, 0, 0], ["Sc", "4i", 0, 0, 0.3267], ["Sb", "4j", 0.5, 0, 0.1648], ["Te", "2d", 0.5, 0, 0.5]], "relaxed_in": "r²SCAN+rVV10", "starting_structure": "a calculated one from the Alexandria database"}, "ground_state": {"method": "r²SCAN+rVV10", "program": "our DFT code", "energy_above_hull_meV_per_atom": 14, "magnetic_order": "none"}, "notes_on_the_results": {"notes": ["Within 1.5 eV of the Fermi level the density of states, per eV and atom and averaged over about 0.1 eV, is highest (2.70) at the upper end of that range. Within 1.5 eV of the Fermi level it is lowest (0.091) at −1.05 eV.", "The remaining notes are on the crystal's structure and ground state.", "The crystal lies 14 meV per atom above another structure of this formula, one built by analogy with a form of Sc₃P₂Te, in space group P6_3/mmc."]}, "run_times": {"this_property": ["Our DFT code, r²SCAN+rVV10 single point with density of states (6 atoms, 9×9×9 k-mesh, 17×17×17 k-mesh for the density of states): 28 s on 16 vCPUs (AMD EPYC)."]}}